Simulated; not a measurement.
{"title": "Al dissolved in RuTi", "series": ["Al in intermetallic compounds, on a host atom's site", "Guests in RuTi, on the Ru site", "Guests in RuTi, on the Ti site"], "method": "Plane-wave PAW DFT in our DFT code, in a neutral periodic cell of the ideal crystal, of fixed size, at 0 K, with no zero-point energy or spin–orbit coupling. The learned potential PET-OMat-S 1.0 proposed starting structures, and gives none of the values. r²SCAN relaxed them with quicker settings: a 2×2×2 k-mesh, a smearing of 0.2 eV, coarser grids, larger cores for a host's late metals, and plane waves that fade out around 390 eV. r²SCAN's energies are single points at those structures, on a 5×5×5 mesh (interpolated from a coarser one) with that cutoff at 450 eV and a search for lower electronic and magnetic states, and are extrapolated from a smearing of 0.1 eV to none. PBEsol, RPBE and optB86b-vdW gave single points on the coarse mesh, with spin only where r²SCAN has moments and with those structures stretched to each one's own lattice, and take r²SCAN's correction for the mesh.", "definitions": "A solution energy is that of putting one guest atom in the crystal, and is positive where that costs energy. The guest comes from face-centred cubic Al. A removed host atom goes to a reservoir at either of two limits. Each is where the host meets that pure element (hexagonal close-packed Ru; hexagonal close-packed Ti) or, if that comes first, where the other element's vacancies cost nothing. Each method has its own limits, which are named as in r²SCAN. These are outer bounds, which ignore antisites, the host's other compounds and any that the guest would form. A relaxation volume is by how much the defect would swell a free crystal, from the cell's pressure. The strain energy is roughly what that swelling would take off the solution energy, and hasn't been taken off. A route's highest saddle includes the making of any vacancy, and so is its activation energy in equilibrium, along its easiest direction. Routes and sites that aren't listed aren't compared, and may be lower.", "known_errors": "These solution energies haven't been checked against measurements. In compounds, activation energies were on average 51% off the measured ones, and 9 of 10 were too high. That misses our mark for the values. In tests, a final mesh 1.6 times as dense moved 9 solution energies by 0.03 eV on average (0.9% of their size, and 0.06 eV at most). Cells of twice the size moved 15 solution energies by 0.05 eV on average (1.4% of their size, and 0.19 eV at most). VASP in our DFT code's place moved 9 solution energies by 0.01 eV on average (0.3% of their size, and 0.03 eV at most).", "doubts": ["Some of these results are doubtful; see the notes after them."], "host": {"name": "RuTi", "structure": "CsCl type", "space_group": "Pm-3m (221)", "r²SCAN lattice constants, Å": [3.066, 3.066, 3.066], "r²SCAN bulk modulus, GPa": 229, "supercell": "108 sites, at least 13.01 Å from their images", "formation energy, eV per atom": {"r²SCAN": -0.85, "PBEsol": -0.75, "RPBE": -0.74, "optB86b-vdW": -0.76}, "r²SCAN mean Bader charges, e": {"Ru": -1.45, "Ti": 1.45}, "r²SCAN chemical potentials, in eV from the pure elements'": {"Ru-rich": {"Ru": 0.0, "Ti": -1.7}, "Ti-rich": {"Ru": -1.7, "Ti": 0.0}}}, "sites": {"on the Ru site": {"solution energy, eV": {"against pure Ru": {"r²SCAN": 1.05, "PBEsol": 0.92, "RPBE": 0.91, "optB86b-vdW": 0.98}, "Ru-rich": {"r²SCAN": 1.05, "PBEsol": 0.92, "RPBE": 0.91, "optB86b-vdW": 0.98}, "Ti-rich": {"r²SCAN": -0.65, "PBEsol": -0.59, "RPBE": -0.57, "optB86b-vdW": -0.55}}, "agreement": "r²SCAN, PBEsol, RPBE and optB86b-vdW put its value against pure Ru from 0.91 to 1.05 eV, a spread of 13% of r²SCAN's value.", "in r²SCAN": {"guest's nearest atoms' distances, Å": {"Ti": [2.7, 2.7, 2.7, 2.7, 2.7, 2.7, 2.7, 2.7], "Ru": [3.03, 3.03, 3.03, 3.03, 3.03, 3.03]}, "guest's Bader charge, e": 0.12, "guest's Bader volume, Å³": 13.6, "guest's moment, μB": 0.0, "relaxation volume, Å³": 2.4, "those distances in the perfect crystal, Å": {"Ti": [2.66, 2.66, 2.66, 2.66, 2.66, 2.66, 2.66, 2.66], "Ru": [3.07, 3.07, 3.07, 3.07, 3.07, 3.07]}, "guest's distance from the site, Å": 0.0, "largest move of a host atom, Å": 0.05, "strain energy of the fixed cell, eV": 0.0, "atoms around the guest (x y z from it, Å)": "Ti -1.56 -1.56 1.56; Ti 1.56 -1.56 1.56; Ti -1.56 1.56 1.56; Ti -1.56 -1.56 -1.56; Ti 1.56 -1.56 -1.56; Ti 1.56 1.56 1.56; Ti -1.56 1.56 -1.56; Ti 1.56 1.56 -1.56; Ru 0.00 0.00 3.03; Ru 0.00 -3.03 0.00; Ru 0.00 0.00 -3.03; Ru -3.03 0.00 0.00; Ru 3.03 0.00 0.00; Ru 0.00 3.03 0.00"}}, "on the Ti site": {"solution energy, eV": {"against pure Ti": {"r²SCAN": -0.4, "PBEsol": -0.38, "RPBE": -0.38, "optB86b-vdW": -0.38}, "Ru-rich": {"r²SCAN": -2.09, "PBEsol": -1.89, "RPBE": -1.87, "optB86b-vdW": -1.91}, "Ti-rich": {"r²SCAN": -0.4, "PBEsol": -0.38, "RPBE": -0.38, "optB86b-vdW": -0.38}}, "agreement": "r²SCAN, PBEsol, RPBE and optB86b-vdW put its value against pure Ti from -0.40 to -0.38 eV, a spread of 5% of r²SCAN's value.", "in r²SCAN": {"guest's nearest atoms' distances, Å": {"Ru": [2.66, 2.66, 2.66, 2.66, 2.66, 2.66, 2.66, 2.66], "Ti": [3.02, 3.02, 3.02, 3.02, 3.02, 3.02]}, "guest's Bader charge, e": 1.87, "guest's Bader volume, Å³": 6.0, "guest's moment, μB": 0.0, "relaxation volume, Å³": -2.2, "those distances in the perfect crystal, Å": {"Ru": [2.66, 2.66, 2.66, 2.66, 2.66, 2.66, 2.66, 2.66], "Ti": [3.07, 3.07, 3.07, 3.07, 3.07, 3.07]}, "guest's distance from the site, Å": 0.0, "largest move of a host atom, Å": 0.05, "strain energy of the fixed cell, eV": 0.0, "atoms around the guest (x y z from it, Å)": "Ru 1.54 -1.54 1.54; Ru 1.54 1.54 -1.54; Ru 1.54 -1.54 -1.54; Ru -1.54 1.54 1.54; Ru -1.54 -1.54 -1.54; Ru 1.54 1.54 1.54; Ru -1.54 1.54 -1.54; Ru -1.54 -1.54 1.54; Ti 3.02 0.00 0.00; Ti 0.00 -3.02 0.00; Ti 0.00 3.02 0.00; Ti -3.02 0.00 0.00; Ti 0.00 0.00 3.02; Ti 0.00 0.00 -3.02"}}}, "compared": {"Ru-rich": {"lowest of these sites": {"r²SCAN": "Ti site", "PBEsol": "Ti site", "RPBE": "Ti site", "optB86b-vdW": "Ti site"}, "each route's highest saddle over the guest on its lowest site, eV": {"by Ru vacancies": {"r²SCAN": 10.33, "PBEsol": 9.71, "RPBE": 9.22, "optB86b-vdW": 9.61}, "by Ti vacancies": {"r²SCAN": 5.03, "PBEsol": 5.07, "RPBE": 4.56, "optB86b-vdW": 4.74}}, "lowest of these routes": {"r²SCAN": "by Ti vacancies", "PBEsol": "by Ti vacancies", "RPBE": "by Ti vacancies", "optB86b-vdW": "by Ti vacancies"}}, "Ti-rich": {"lowest of these sites": {"r²SCAN": "Ru site", "PBEsol": "Ru site", "RPBE": "Ru site", "optB86b-vdW": "Ru site"}, "each route's highest saddle over the guest on its lowest site, eV": {"by Ru vacancies": {"r²SCAN": 5.49, "PBEsol": 5.38, "RPBE": 4.96, "optB86b-vdW": 5.2}, "by Ti vacancies": {"r²SCAN": 6.97, "PBEsol": 6.78, "RPBE": 6.23, "optB86b-vdW": 6.44}}, "lowest of these routes": {"r²SCAN": "by Ru vacancies", "PBEsol": "by Ru vacancies", "RPBE": "by Ru vacancies", "optB86b-vdW": "by Ru vacancies"}}}, "notes_on_the_results": {"doubts": ["The route by Ru vacancies has doubts, which its own record lists.", "The route by Ti vacancies has doubts, which its own record lists."]}, "run_times": ["r²SCAN relaxation of the perfect supercell, in our DFT code (108 atoms): 68 s on 16 vCPUs (AMD EPYC).", "r²SCAN single points at the full cutoff, on the fine mesh with a search for lower electronic states, and on the coarse mesh, in our DFT code, 3 runs (108 atoms): 961 to 2,417 s each on 16 vCPUs (AMD EPYC, Intel Xeon).", "single points in PBEsol, RPBE, optB86b-vdW, in our DFT code, 3 runs (108 atoms): 217 to 299 s each on 8 vCPUs (AMD EPYC).", "relaxations of a reference crystal or molecule in each functional, in our DFT code, 8 runs (2 to 4 atoms): 5 to 13 s each on 8 vCPUs (AMD EPYC).", "a search for single sites' forms with the learned potential PET-OMat-S 1.0, which only proposes structures, 2 runs (108 atoms): 53 to 54 s each on 4 vCPUs (AMD EPYC).", "r²SCAN relaxations of one site, in our DFT code, 2 runs (108 atoms): 101 to 125 s each on 8 vCPUs (AMD EPYC)."]}